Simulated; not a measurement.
{"formula": "ScFe2Ge2", "space_group": "I4/mmm", "property": "Bader charges", "method": {"name": "r²SCAN, with Bader's analysis of the density", "program": "our DFT code", "known_error": "In our tests on over 100 crystals, our DFT code's and VASP's mean charges of an element differed by 0.01 e in the median, and by about 0.3 e at most, in perchlorates, where our DFT code's match a calculation with all the electrons."}, "notes": ["A Bader charge is not an oxidation state: in a salt it's usually smaller, and in an alloy it also counts how the atoms share the space.", "Our own script averages the atoms' charges, and gives any maximum of the density on a bond between two like atoms of a non-metal or metalloid to those atoms.", "Electrons between the atoms, as in an electride, count as an atom's unless the density has a maximum there.", "The remaining notes are on the crystal's structure and ground state.", "r²SCAN puts the magnetic metals Cr, Fe and Co too low in energy beside many of their compounds, so one that has been made can seem unstable, most of all where that element is among its competing phases.", "r²SCAN can give a metal moments that are too large, or that the real one lacks, and can choose the wrong order."], "values": {"mean_charges_e": {"Sc": 1.57, "Fe": 0.18, "Ge": -0.97}, "mean_basin_volumes_Å3": {"Sc": 11.5, "Fe": 13.1, "Ge": 19.9}}, "structure": {"cell": {"a": 3.767, "c": 10.938}, "sites": [["Sc", "2a", 0, 0, 0], ["Fe", "4d", 0, 0.5, 0.25], ["Ge", "4e", 0, 0, 0.3905]], "relaxed_in": "r²SCAN", "starting_structure": "a calculated one from the Alexandria database"}, "ground_state": {"method": "r²SCAN", "program": "our DFT code", "energy_above_hull_meV_per_atom": 20, "magnetic_order": "ferromagnetic"}, "run_times": {"this_property": ["Our DFT code, r²SCAN single point with Bader charges (5 atoms, 1,568 k-points, spin-polarised): 50 s on 4 vCPUs (AMD EPYC)."]}}